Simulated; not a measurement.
{"film": "amorphous In–Ga–Zn oxide (In:Ga:Zn = 3:1:2)", "defect": "one H in an oxygen vacancy", "series": "Single H atoms in oxygen vacancies in amorphous In–Ga–Zn oxide (In:Ga:Zn = 3:1:2), from site to site", "method": "Plane-wave PAW DFT in our DFT code, at the one k-point (¼, ¼, ¼) and at the film's own fixed lattice. r²SCAN found the structures, with the middle of a smooth cutoff at 330 eV in the searches and then at 540 eV. HSE06, DD-PBE0 and HISS are single points at those structures, at 510 eV. DD-PBE0 has 1/ε∞ = 0.26 of exact exchange, by the film's calculated ε∞, and HISS is a double range-separated hybrid. An even number of electrons was relaxed without spin, and then tested for a lower magnetic state in r²SCAN, but in the hybrids only at saddles with a narrow gap. \"HSE06, relaxed\" is no single point, but has each structure converged again in HSE06. At each charge DFT relaxed starting structures about the site, and for a full shell that stayed there a learned potential proposed more. The lowest form at the site was taken, which needn't be the lowest in the cell. Where hops were searched, it then settled, step by step, into any lower minimum that it reaches with its electrons kept, either over less than 0.2 eV or, if that minimum is no hop away, by a way no higher than its lowest hop. Values are for the settled form unless they say otherwise. Only forms with the H on metal were searched, and a hydroxyl beside trapped electrons may lie lower. Further electrons count as the defect's if a metal within 4.2 Å of the H has a good share of them, so their trap may be a new bond beside it. Some starts at −1 moved metals or an O by 1 to 3 Å to make room for one, and how fast such a form arises is unknown. The learned potential followed up only the first round of those starts, and only where that gave a new or lower form. A formation energy has the Fermi level at the conduction edge, counts O from ½O₂ and H from ½H₂ at rest, and has Kumagai and Oba's correction for a charge's images. A level (q/q′) is the Fermi level at which those charges tie. Levels are counted from the same method's conduction edge in the perfect cell, with its atoms at rest, so a negative one is in the gap and a positive one in the band. That edge is at Γ, from a 2×2×2 mesh. Electrons that spread over more than a quarter of the atoms are the band's, and give no value. Atoms' shares and charges, lengths and harmonic wavenumbers are r²SCAN's. A free energy adds the ideal gas and three modes for each atom that comes or goes, and no other change in the film's vibrations or edges. To see whether the glass itself had relaxed, each full shell's form was undone, with any missing O put back in the best of up to 25 holes. A form one hop away wasn't, and may include such a gain. It's the end of one of the lowest few hops, and others may end lower. In, Ga and Zn count as bonded to O within 2.65, 2.35 and 2.5 Å, and to H within 2.45, 2.2 and 2.25. A bond to O is broken or made if it passes that by 0.15 Å on both sides. Coordinates are in Å from the O, the vacant site, the H or the middle of two H.", "film's_making": "The film is modelled by 7 cubic, periodic and stoichiometric cells of 168 atoms, with no surface and no hydrogen of their own. A learned potential cooled each from a melt, at 10 K/ps from 1,900 to 700 K, at no pressure. 1 more of this film's cells was dropped for beginning to crystallise. r²SCAN relaxed the cells to zero pressure, though a cube keeps a shear stress of about 1 GPa, and aged them: it put a vacancy (neutral, and +2) or a proton at each O, or a hydride beside each metal atom, relaxed, undid that and relaxed again, and kept any form that was over 0.04 eV lower with no O–O or metal–metal bond. A wider search can still find lower ones. A sputtered or ALD film isn't made so, and its structure may differ.", "known_errors": "At 34 sites r²SCAN's search was repeated with twice the effort and another seed. Of their 60 forms, 49 kept their energy within 0.05 eV. Seven came out lower, by up to 0.4 eV (about 30% of r²SCAN's gap), and four higher, by up to 0.75. Forms in five compositions were relaxed again in cells eight times as large, in r²SCAN at the lower cutoff and with no new search. Some bare vacancies then gave their electrons to the band, and fell by 0.4 to 1.5 eV (30% of r²SCAN's gap or more), so the small cell can hold forms that a film wouldn't. They were all three neutral ones whose filled level lay within 0.3 eV of the conduction edge, three of 13 from there to 0.7, and seven of nine at +1 within 0.6, but none of 13 deeper forms. With electrons kept at the defect, 39 levels moved by 0.05 eV (root mean square; 4% of that gap), and 81 formation energies by 0.06, but 20 others, in which more than five atoms move over 0.5 Å, by 0.18 (15%). At the same structures, 16 r²SCAN levels differed in VASP by 0.04 eV, and 40 formation energies by 0.07 (root mean squares; 3 and 5% of the gap). From each method's conduction edge, 29 levels lay on average 0.57 eV higher in r²SCAN than in the RPA with G₀W₀'s edge, and 0.40 higher in HSE06 (19 and 14% of G₀W₀'s gap). DD-PBE0's and HISS's differed from the RPA's by 2 and 5% of it (root mean squares), though their gaps are 17% wider. Those tests were made before starts that rearrange the film were added at −1. With about twice the starts, that form's energy then stayed within 0.05 eV at 11 of 16 sites, fell at two, by up to 0.7 eV (about half of r²SCAN's gap), and rose at three, by up to 0.5. In cells eight times as large, 20 forms with two electrons trapped beside one H were relaxed again too. Five of the nine whose filled level lay over r²SCAN's conduction edge or within 0.3 eV of it gave them to the band, but none of 11 deeper ones. With their electrons kept, their levels moved by 0.05 eV (root mean square; 3% of r²SCAN's gap). ", "lab_check": "We found no measured thermodynamic level or formation energy of this defect in an amorphous film, so those and their trends with composition are unchecked. In crystalline ZnO, r²SCAN makes H on an O site a shallow donor, as is observed. Five of hydrogen's harmonic wavenumbers in crystalline ZnO and In₂O₃ were 5.3% from measured ones in r²SCAN (root mean square, with the stretches' anharmonicity taken out), which just misses our bar of 5%. This defect's two were 8% low and 5% high. HSE06's gap of amorphous InGaZnO₄ is 21% under measured ones, and DD-PBE0's and HISS's are 8 to 9% over.", "cell": {"atoms": "In36 Ga12 Zn24 O96", "side_Å": 13.01, "film's_density_g/cm³": 6.19}, "site": "cell 5, site 82 (In3), an O that was chosen at random, apart from its cell's others", "that_O_in_the_perfect_film": {"its_metals_(and_how_many_O_each_has)": "In at 2.07 Å (6 O), In at 2.13 Å (6 O), In at 2.15 Å (6 O)", "Bader_charge_e": -1.3, "electron's_potential_energy_over_the_mean_at_O_eV": 0.74, "atoms_within_3.5_Å_xyz": "O 0.00 0.00 0.00; In -1.38 -0.60 -1.42; In 0.98 1.32 1.36; In 1.79 -0.74 -0.93; O 0.47 -1.02 -2.59; O 2.77 0.44 0.60; O 0.97 -0.29 2.75; O 1.22 3.00 0.02; O 2.20 1.24 -2.17; O -1.17 -2.83 -1.30; O -1.53 1.21 -2.71; O -3.35 -0.75 -0.34; O 2.59 -2.28 0.32; O -0.49 2.60 2.28"}, "cell's_gap_eV": {"r²SCAN": 1.22, "HSE06": 2.31, "DD-PBE0": 3.1, "HISS": 3.22, "HSE06, relaxed": 2.38}, "calculated_static_permittivity_in_the_correction": 13.9, "charges": [{"charge": "+1", "starting_structures": "28", "hydrogen_is": "H on metal", "hydrogen": [{"nearest_O_Å": 2.884, "its_metals": "In at 1.80 Å (5 O), In at 2.15 Å (5 O)", "Bader_charge_e": -0.43}], "from_the_chosen_site_Å": 0.73, "film's_change": {"furthest_move": "Zn by 1.33 Å", "move_over_0.5_Å": "1 Zn, 11 O, 3 In and 2 Ga", "bonds_broken": "3 In–O, 1 Ga–O and 1 Zn–O", "bonds_made": "5 In–O, 1 Ga–O and 2 Zn–O"}, "atoms_within_3.5_Å_xyz": "H 0.00 0.00 0.00; In -0.70 -0.65 -1.53; In 1.51 1.11 1.05; O 1.65 2.27 -0.68; O 1.49 -0.44 2.46; O -2.78 -0.86 -0.47; O 1.20 -1.09 -2.61; Zn -2.92 0.31 1.00; O 3.12 0.00 0.18; O 0.12 2.60 1.82; O -1.84 -0.13 2.66; O -0.82 1.09 -2.95; O -0.50 -2.94 -1.39; O -1.58 2.81 -0.79; O -0.27 -2.94 1.87", "H's_wavenumbers_cm⁻¹": [1522, 671, 532], "formation_energy_eV": {"r²SCAN": 2.2, "HSE06": 2.44, "DD-PBE0": 2.79, "HISS": 3.21, "HSE06, relaxed": 2.47}, "of_which_the_images'_correction_in_r²SCAN_eV": 0.08, "to_add_for_a_free_energy_eV": {"note": "Those two gases can't be in equilibrium together. In H₂, water sets a far lower potential for O, which wasn't calculated."}}, {"charge": "0", "starting_structures": "10, of which 9 gave electrons to the conduction band", "hydrogen_is": "H on metal", "hydrogen": [{"nearest_O_Å": 2.649, "its_metals": "Ga at 1.60 Å (3 O), In at 2.23 Å (4 O)", "Bader_charge_e": -0.43}], "trapped_electrons": {"of_the_highest_filled_level": "In with 4 O has 26% (and gains 0.51 e)"}, "from_the_chosen_site_Å": 2.41, "film's_change": {"furthest_move": "O by 1.20 Å", "move_over_0.5_Å": "3 O", "bonds_broken": "1 In–O, 1 Ga–O and 1 Zn–O", "bonds_made": "4 In–O"}, "trapped_electrons'_Kohn–Sham_level_eV": {"r²SCAN": 0.07, "HSE06": -0.34, "DD-PBE0": -1.05, "HISS": -0.8, "HSE06, relaxed": -0.33}, "formation_energy_eV": {"r²SCAN": 4.17, "HSE06": 4.19, "DD-PBE0": 4.22, "HISS": 4.62, "HSE06, relaxed": 4.15}}, {"charge": "−1", "starting_structures": "111, of which 76 gave electrons to the conduction band and 1 went to another place or bonding", "hydrogen_is": "H on metal", "hydrogen": [{"nearest_O_Å": 2.685, "its_metals": "Ga at 1.57 Å (3 O), In at 2.36 Å (4 O)", "Bader_charge_e": -0.43}], "trapped_electrons": {"of_the_highest_filled_level": "In with 4 O has 27% (and gains 0.87 e), In with 5 O has 9% (and gains 0.25 e)", "closest_of_those_metals": "In–In at 3.60 Å, against 4.12 in the perfect film"}, "from_the_chosen_site_Å": 2.48, "film's_change": {"furthest_move": "O by 1.21 Å", "move_over_0.5_Å": "3 O and 1 In", "bonds_broken": "1 In–O, 1 Ga–O and 1 Zn–O", "bonds_made": "4 In–O"}, "atoms_within_3.5_Å_xyz": "H 0.00 0.00 0.00; Ga 0.18 -1.54 -0.20; In -0.11 2.00 -1.25; O -0.14 -1.67 -2.10; O 0.86 -1.04 2.35; O -2.25 1.46 -0.42; O -1.06 -2.69 0.57; O 1.82 -2.35 0.00; O 1.54 1.07 -2.47; Zn -3.21 -0.23 0.07; Zn -0.99 -1.76 2.52; Zn 1.44 -0.84 -2.96; In 0.44 0.73 3.33; O -1.46 1.11 -2.95; O -2.75 -0.96 1.89", "H's_wavenumbers_cm⁻¹": [1846, 736, 541], "trapped_electrons'_Kohn–Sham_level_eV": {"r²SCAN": 0.02, "HSE06": -0.45, "DD-PBE0": -1.15, "HISS": -0.87, "HSE06, relaxed": -0.56}, "formation_energy_eV": {"r²SCAN": 4.59, "HSE06": 4.4, "DD-PBE0": 4.1, "HISS": 4.56, "HSE06, relaxed": 4.37}, "of_which_the_images'_correction_in_r²SCAN_eV": 0.07, "to_add_for_a_free_energy_eV": {"for its H, against 0.05 bar of H₂": {"100 °C": 0.31}, "note": "Those two gases can't be in equilibrium together. In H₂, water sets a far lower potential for O, which wasn't calculated."}}], "level_(+1/−1)_from_the_conduction_edge_eV": {"r²SCAN": 1.2, "HSE06": 0.98, "DD-PBE0": 0.65, "HISS": 0.67, "HSE06, relaxed": 0.95}, "stable_charge_at_the_conduction_edge,_before_any_hop": {"r²SCAN": "+1", "HSE06": "+1", "DD-PBE0": "+1", "HISS": "+1", "HSE06, relaxed": "+1"}, "those_methods_agree_on_it": true, "formation_energy_of_this_site's_vacancy_with_no_H,_before_any_settling_elsewhere,_by_charge_eV": {"+2": {"r²SCAN": 2.3, "HSE06": 2.41, "DD-PBE0": 3.1, "HISS": 3.29, "HSE06, relaxed": 2.48}, "0": {"r²SCAN": 3.62, "HSE06": 3.44, "DD-PBE0": 3.47, "HISS": 3.91, "HSE06, relaxed": 3.44}}, "energy_of_filling_it_from_H₂,_for_each_H,_with_electrons_at_the_conduction_edge_eV": {"from charge 0 to +1": {"r²SCAN": -1.42, "HSE06": -1.0, "DD-PBE0": -0.68, "HISS": -0.7, "HSE06, relaxed": -0.97}, "from charge +2 to +1": {"r²SCAN": -0.1, "HSE06": 0.02, "DD-PBE0": -0.31, "HISS": -0.08, "HSE06, relaxed": -0.01}}, "notes": ["At charge +1, the film doesn't go back once the defect is undone, but in r²SCAN stays 0.10 eV over where it began.", "At charge 0, in r²SCAN, HSE06 and relaxed HSE06, the highest filled level lies over the conduction edge or within 0.6 eV of it, so in a larger cell the band may take its electrons.", "At charge −1, in r²SCAN, the highest filled level lies over the conduction edge or within 0.3 eV of it, so in a larger cell the band may take its electrons."], "note_on_the_runs": "A run of rough relaxations has up to four, with the time of all and the steps of the longest.", "run_times": ["rough r²SCAN relaxations of a search, in our DFT code, 19 runs (168 atoms): 63 to 562 s each on 8 vCPUs (AMD EPYC).", "relaxations with a learned potential, and not DFT, 2 runs (168 atoms): 8 to 9 s each on one shared H100.", "rough r²SCAN relaxations of a search, in our DFT code, 64 runs (168 atoms): 103 to 2,012 s each on 4 vCPUs (AMD EPYC, AMD EPYC 9755, Intel Xeon).", "r²SCAN relaxation and single point, in our DFT code, 6 runs (168 atoms): 193 to 655 s each on 8 vCPUs (AMD EPYC, AMD EPYC 9755).", "single points in HSE06, DD-PBE0, HISS, with the search for lower states, in our DFT code, 4 runs (168 atoms): 40 to 157 s each on one H100.", "HSE06 relaxation and single point, in our DFT code, 4 runs (168 atoms): 25 to 57 s each on one H100.", "r²SCAN force constants by finite differences, in our DFT code, 3 runs (168 atoms): 305 to 431 s each on 8 vCPUs (AMD EPYC, AMD EPYC 9755).", "the molecule O₂ in each method, in our DFT code (2 atoms): 46 s on one H200.", "the molecule H₂ in each method, in our DFT code (2 atoms): 46 s on one H200.", "single points in HSE06, DD-PBE0, HISS, with the search for lower states, in our DFT code (168 atoms): 47 s on one H200.", "HSE06 relaxation and single point, in our DFT code (168 atoms): 25 s on one H200.", "single points in r²SCAN, HSE06, DD-PBE0, HISS, with the search for lower states, in our DFT code (168 atoms): 123 s on one H200.", "single points in HSE06, with the search for lower states, in our DFT code (168 atoms): 37 s on one H200."]}